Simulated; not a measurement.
{"formula": "Ba2CoN2", "space_group": "I4/mmm", "property": "refractive index and optical absorption", "method": {"name": "r²SCAN by independent particles, moved to HSE06's gap, without excitons, local fields, phonons or spin–orbit coupling", "program": "dft", "known_error": "We have no test on magnets, and in our tests on 54 other crystals with direct gaps over 1.2 eV, it missed the refractive index measured below the gap by 3% on average."}, "notes": ["HSE06 can open a false gap in a magnetic chalcogenide, pnictide or intermetallic compound of V, Cr, Fe, Co or Ni that is really a metal, or make a real gap far too wide: in one of our tests three times the measured one.", "The onsets share the error of HSE06's gap. In our tests on 44 magnetic insulators of 3d metals, HSE06 missed the measured gap, mostly an edge of absorption, by 0.7 eV on average, and was usually too wide.", "The remaining notes are on the crystal's structure and ground state.", "r²SCAN can choose the wrong magnetic order, or give one to a crystal that really has none."], "caution": "Some of these results are doubtful; see the notes after them.", "structure": {"cell": {"a": 4.109, "c": 13.037}, "sites": [["Ba", "4e", 0, 0, 0.3503], ["Co", "2a", 0, 0, 0], ["N", "4e", 0, 0, 0.1355]], "relaxed_in": "r²SCAN", "starting_structure": "a calculated one from the Materials Project"}, "values": {"refractive_index_at_long_wavelengths": 2.52, "electronic_permittivity": 6.36, "refractive_index_at_589_nm": 2.97, "refractive_index_at_589_nm_by_polarisation": {"across c": 2.87, "along c": 3.19}, "birefringence_at_long_wavelengths": 0.264, "birefringence_at_589_nm": 0.36, "abbe_number": null, "onset_of_direct_absorption_at_1_per_μm_eV": 2.15, "onset_above_band_gap_eV": 0.31, "onset_of_direct_absorption_at_10_per_μm_eV": 2.49, "direct_absorption_at_589_nm_per_μm": 0.42, "efficiency_of_an_ideal_solar_cell_0.5_μm_thick_by_direct_absorption_percent": 18.0}, "ground_state": {"method": "r²SCAN", "program": "dft", "energy_above_hull_meV_per_atom": 23, "magnetic_order": "antiferromagnetic"}, "notes_on_the_results": {"notes": ["Every transition is moved up by 1.09 eV, which makes the least direct gap 1.86 eV, as in HSE06. The band gap in HSE06 is 1.84 eV, and without phonons nothing is absorbed between the two.", "The transition across r²SCAN's least direct gap is forbidden or nearly so: its Kane energy 2|p|²/m is under 0.01 eV. The first transition at that point whose mean Kane energy is 1 eV or more lies 1.77 eV higher.", "Some polarisation reaches 1 per μm at 2.13 eV, and at 2.29 eV all of them do, a spread of 0.16 eV. By axis, it is first reached at 2.26 eV across c and 2.13 eV along c.", "Light of 589 nm lies above the direct gap, so the index there is the real part of a complex one, which we haven't tested and which can change fast with the wavelength. The mean index rises by 0.4236 from 656 to 486 nm, for an Abbe number of 4.7, which doesn't count, since the crystal absorbs at or near those wavelengths.", "The mean indices, the absorption, its onsets and the efficiency are from n and k averaged over the three principal polarisations, whose permittivities are the eigenvalues of the complex tensor. The electronic permittivity is the mean of those eigenvalues in the static limit, and so needn't be the mean index squared. At 589 nm the three polarisations have indices of 2.83, 2.91 and 3.19, and coefficients 4πk/λ of 0.71, 0.09 and 0.46 per μm. The calculated state has less symmetry than the space group, so the principal polarisations aren't those that the space group singles out, and this spectrum is that of one domain. A figure across c is from ε averaged over that plane. The onsets that are given for single polarisations are for linear ones, which needn't be these. Where the polarisations differ much, a real film or powder can be far from their mean, depending on its grains' size and orientation.", "Sunlight (AM1.5G) offers 18.5 mA/cm² above the band gap of 1.84 eV, of which a film 500 nm thick on a mirror, with no reflection at its front, absorbs 12.8. With only the radiative loss of a perfect absorber with that gap, a film's efficiency would be 18.0%. That is as uncertain as the absorption near the edge.", "The shift exceeds the gap that it corrects, so the strength of the absorption near the edge is uncertain. Where that absorption is strong, the index is uncertain too, even at long wavelengths. In a magnet one shift for all transitions is crude, and those within an ion's own shell, which colour many such crystals, are missing.", "The order of its spins splits polarisations that the given structure makes alike, so the spread of the onsets is unsure, and the birefringence may owe something to that order.", "The remaining notes are on the crystal's structure and ground state.", "Without a U, the gap in r²SCAN of a compound with moments on an open d shell can be several times too narrow."]}, "run_times": {"this_property": ["HSE06 single point with band energies (10 atoms, 36 k-points, bands at 4 k-points, spin-polarised): 31 s on 16 vCPUs (Intel Xeon).", "PBEsol+U single point (10 atoms, 16 k-points, spin-polarised): 7 s on 4 vCPUs (Intel Xeon).", "PBEsol+U single point (10 atoms, 16 k-points, spin-polarised): 3 s on 16 vCPUs (Intel Xeon).", "PBEsol+U search for the lowest filling of the orbitals (10 atoms, 16 k-points, spin-polarised, light settings): 27 s on 4 vCPUs (Intel Xeon).", "HSE06 single point with band energies (10 atoms, 36 k-points, bands at 4 k-points, spin-polarised): 2.1 min on 16 vCPUs (Intel Xeon).", "r²SCAN single point with independent-particle optics, 2 runs (10 atoms, 200 k-points, spin-polarised): 60 s (1 k-point for the optics, 45 empty bands) and 55 min (72 empty bands, k·p interpolation between the k-points) on 4 vCPUs (Intel Xeon).", "Together these used 4.5 vCPU-hours."]}}